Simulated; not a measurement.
{"formula": "SrHfF6", "space_group": "P2_1/c", "property": "electric field gradients and quadrupole couplings", "method": {"name": "r²SCAN", "program": "dft", "known_error": "In our tests on 74 crystals, 83 quadrupole couplings of various elements lay typically 10% from the measured ones, and within 25% four times in five, though small ones can be far off."}, "notes": ["The gradients are for atoms at rest. Vzz is the tensor's principal value of largest size. A coupling is the size of eQVzz/h, for the isotope's tabulated quadrupole moment Q (Stone, IAEA, INDC(NDS)-0833, 2021). A site's number counts its element's sites in the structure's order.", "Spin–orbit coupling is left out, which can move the gradients at and beside Hf. In our tests it moved some heavy elements' by next to nothing, and Bi's in Bi₂Se₃ by over half.", "The remaining notes are on the crystal's structure and ground state.", "A real form can lie above another if it is made at high pressure or temperature. DFT can also misrank two forms, as r²SCAN puts rutile above anatase, and hcp Co above bcc.", "The gap of a halide in r²SCAN is typically 25 to 35% too narrow, by our tests."], "structure": {"cell": {"a": 5.983, "b": 6.031, "c": 14.378, "beta": 99.05}, "sites": [["Sr", "4e", 0.1498, 0.0975, 0.1384], ["Hf", "4e", 0.3248, 0.1363, 0.4021], ["F", "4e", 0.1031, 0.6041, 0.911], ["F", "4e", 0.1079, 0.2115, 0.7935], ["F", "4e", 0.1347, 0.1383, 0.9619], ["F", "4e", 0.405, 0.4988, 0.7836], ["F", "4e", 0.4127, 0.1067, 0.5534], ["F", "4e", 0.4281, 0.644, 0.5916]], "relaxed_in": "r²SCAN", "starting_structure": "a measured one from the Crystallography Open Database"}, "values": {"sites": {"Sr": {"Vzz_1e21_V_per_m2": 8.55, "asymmetry": 0.36, "isotope": "87Sr", "quadrupole_coupling_size_MHz": 63.1, "highest_NQR_line_MHz": 10.4}, "Hf": {"Vzz_1e21_V_per_m2": 17.4, "asymmetry": 0.48, "Vzz_axis": "towards a neighbouring F", "isotope": "177Hf", "quadrupole_coupling_size_MHz": 1417, "highest_NQR_line_MHz": 296}, "F1": {"Vzz_1e21_V_per_m2": 3.67, "asymmetry": 0.17}, "F2": {"Vzz_1e21_V_per_m2": 4.52, "asymmetry": 0.31}, "F3": {"Vzz_1e21_V_per_m2": 4.55, "asymmetry": 0.12}, "F4": {"Vzz_1e21_V_per_m2": 4.33, "asymmetry": 0.44}, "F5": {"Vzz_1e21_V_per_m2": 4.53, "asymmetry": 0.77}, "F6": {"Vzz_1e21_V_per_m2": 3.71, "asymmetry": 0.26}}}, "ground_state": {"method": "r²SCAN", "program": "dft", "energy_above_hull_meV_per_atom": 15, "magnetic_order": "none"}, "notes_on_the_results": {"notes": ["The remaining notes are on the crystal's structure and ground state.", "The crystal lies 15 meV per atom above another structure of this formula, one from OQMD in space group Cmme."]}, "run_times": {"this_property": ["r²SCAN single point with electric field gradients (32 atoms, 80 k-points): 18 s on 16 vCPUs (AMD EPYC)."]}}